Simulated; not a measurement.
{"formula": "BaSnSi2O6", "space_group": "Cmcm", "property": "relaxed structure and formation energy", "method": {"name": "r²SCAN", "program": "dft", "known_error": "On oxides and halides in our tests, it missed measured formation enthalpies by 0.07 eV per atom and volumes by 1% on average. Its competing phases and elements may have used one too. Put on one zero, their energies agreed within 0.13 meV per atom in nine of ten, but about one magnetic run in fifty ended in another state."}, "notes": ["A learned potential took the relaxation's first steps, and DFT finished it. No distortion of lower symmetry was looked for, except any that an order of spins or orbitals brings, so the crystal may be unstable against one.", "The values with spin–orbit coupling rest on a further run, with no atom moved. All the others leave it out.", "The hull is built from a list of measured and predicted phases of these elements, in the same method. Most of those were relaxed by a learned potential and then loosely by DFT, which in a few left the potential's cell as it was.", "A label such as O1 counts that element's sites, in the structure's order.", "The formation energy is relative to bcc Ba, grey Sn, diamond Si and O₂ molecules.", "Our list of phases has no other structure of this formula, so none was compared.", "The gap in r²SCAN is typically 20 to 30% too narrow, by our tests."], "values": {"formation_energy_eV_per_atom": -2.833, "energy_above_hull_meV_per_atom": 1, "cohesive_energy_eV_per_atom": 6.0, "band_gap_eV": 4.07, "gap_is_direct": false, "least_direct_gap_eV": 4.4, "density_g_per_cm3": 4.48, "volume_Å3_per_atom": 15.12, "magnetic_order": "none", "formation_energy_with_spin_orbit_eV_per_atom": -2.83, "band_gap_with_spin_orbit_eV": 4.06, "least_direct_gap_with_spin_orbit_eV": 4.36, "dimensions_of_bonding": 3, "is_polar": false, "nearest_neighbours_Å": {"Si–O": 1.61, "Sn–O": 2.22, "Ba–O": 2.81}, "neighbours": {"Ba": "10 O (4 at 2.81, 4 at 2.88 and 2 at 3.04 Å)", "Sn": "4 O at 2.22 Å [SnO₄, all to one side, with angles of 77, 78 and 124°]", "Si": "4 O (2 at 1.61, 1 at 1.62 and 1 at 1.65 Å) [SiO₄ tetrahedron, angles 106 to 112°]", "O1": "2 Si at 1.62 Å (180° apart)", "O2": "2 Si at 1.65 Å (155° apart) and 2 Ba at 3.04 Å", "O3": "1 Si at 1.61 Å, 1 Sn at 2.22 Å (Si–O–Sn 124°) and 2 Ba at 2.81 and 2.88 Å"}, "shortest_distances_of_other_pairs_Å": {"Si–Si": 3.22, "Sn–Si": 3.39, "Ba–Si": 3.44}, "lowest_mixture_of_other_formulas": [{"formula": "BaSnSi3O9", "space_group": "P-6c2", "share_of_atoms": 0.7, "formation_energy_eV_per_atom": -2.89, "structure_is_from": "the Materials Project"}, {"formula": "BaSiO3", "space_group": "C2/c", "share_of_atoms": 0.25, "formation_energy_eV_per_atom": -3.243, "structure_is_from": "the Materials Project"}, {"formula": "Sn", "share_of_atoms": 0.05}], "energy_above_that_mixture_meV_per_atom": 1}, "structure": {"cell": {"a": 5.435, "b": 15.449, "c": 7.205}, "sites": [["Ba", "4c", 0, 0.2851, 0.25], ["Sn", "4c", 0, 0.5792, 0.25], ["Si", "8f", 0, 0.104, 0.5268], ["O", "4a", 0, 0, 0], ["O", "4c", 0, 0.8727, 0.25], ["O", "16h", 0.2463, 0.147, 0.057]], "relaxed_in": "r²SCAN", "before_relaxation": {"source": "a guess, made by putting other elements into another crystal's structure, and relaxing or resizing it with learned potentials", "space_group": "Cmcm", "cell": {"a": 5.436, "b": 15.52, "c": 7.193}, "sites": [["Ba", "4c", 0, 0.2849, 0.25], ["Sn", "4c", 0, 0.5779, 0.25], ["Si", "8f", 0, 0.1036, 0.5263], ["O", "4a", 0, 0, 0], ["O", "4c", 0, 0.8736, 0.25], ["O", "16h", 0.2468, 0.1466, 0.0567]]}}, "notes_on_the_results": {"notes": ["Through its 10 O, Ba shares edges with 4 Ba, 4 Sn and 6 Si, and corners with 2 Ba. Through its 4 O, Sn shares edges with 4 Ba, and corners with 4 Si. Through its 4 O, Si shares edges with 3 Ba, and corners with 2 Sn and 2 Si (Si–O–Si 155 to 180°).", "The relaxed crystal is itself among the listed phases, one built by analogy with a form of BaPbSi₂O₆.", "No moments survive from a start with parallel spins.", "The band gap is indirect, from a point near k = (0.43, 0, 0) to a point near k = (0, 1, 0.17). The least direct gap lies at a point near k = (0, 0.67, 0.17). Here k is in the reciprocal axes of the conventional cell."]}, "run_times": {"relaxation_and_ground_state": ["The learned potential PET-MAD, first guess at the structure, which DFT may not use (20 atoms): 7 s on 4 vCPUs (AMD EPYC).", "r²SCAN single point, 3 runs (20 atoms): from 12 s (24 k-points) to 25 s (144 k-points) on 4 vCPUs (AMD EPYC), summing to 57 s.", "r²SCAN relaxation (20 atoms, 36 k-points, 5 steps): 9 s on 16 vCPUs (AMD EPYC).", "r²SCAN single point with band energies (20 atoms, 36 k-points, bands at 64 k-points): 10 s on 16 vCPUs (AMD EPYC).", "r²SCAN single point with band energies, 2 runs (20 atoms, 36 k-points): 11 s (bands at 10 k-points) and 14 s (bands at 27 k-points) on 4 vCPUs (AMD EPYC).", "r²SCAN+SOC single point with band energies (20 atoms, 24 k-points, bands at 14 k-points): 21 s on 16 vCPUs (AMD EPYC).", "Together these used 17 vCPU-minutes."]}}